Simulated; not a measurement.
{"formula": "TeF6", "space_group": "Pnma", "property": "orbital make-up of the electronic states", "method": {"name": "r²SCAN+rVV10, with Löwdin's projections of the states", "program": "our DFT code", "known_error": "In our tests on 61 crystals, our DFT code and VASP agreed within 0.05 eV on a centre and 1 point on a share nine times in ten, but another choice of orbitals often changes a share by 10 to 60% of itself, and typically moves a centre by 0.1 eV, or by 0.3 for an early metal's d and 0.7 for a metal's p."}, "notes": ["Our DFT code projects the states on free atoms' orbitals, made orthogonal by Löwdin's method, and our own script averages over energy, so counts and shares are approximate.", "A shell's centre is the mean energy of the middle 80% of its filled states, over all its element's atoms, and its marks are the means around their 10% and 90% points. Its count includes its share of the bonds, so a formally empty shell has one too.", "What a shell has below the lowest energy that is counted, as in the 2s bands of N, O and F, is left out, so its count can be short.", "Energies are from the valence-band top, and states are counted down to −12 eV, or −17 for Te 5s. A shell may have gaps between its marks, so its centre is a mean and needn't be a level. Weight in a distant band can pull a mark far out, and the centre too.", "The shares of the highest filled and the lowest empty state are means over any states that are degenerate with them. Those within 0.3 eV can differ, since a flatter band nearby can outweigh that state.", "The rest of the states lies in shells that aren't named, such as most elements' outer s, or in no orbital, as between the atoms.", "These states are calculated without spin–orbit coupling, which would split Te 5p.", "The remaining notes are on the crystal's structure and ground state.", "In a crystal of molecules, the gap in r²SCAN+rVV10 was typically 35 to 45% narrower than by G₀W₀ in our tests."], "values": {"filled_shells": {"Te 5s": {"electrons_per_atom": 0.7, "centre_eV": -8.24, "lower_mark_eV": -8.3, "upper_mark_eV": -8.2}, "Te 5p": {"electrons_per_atom": 1.0, "centre_eV": -4.25, "lower_mark_eV": -4.4, "upper_mark_eV": -3.1}, "F 2p": {"electrons_per_atom": 5.5, "centre_eV": -1.46, "lower_mark_eV": -4.2, "upper_mark_eV": -0.2}}, "shares_within_0.3_eV_of_the_valence_band_top_percent": {"F 2p": 100}, "shares_within_0.3_eV_of_the_conduction_band_bottom_percent": {"Te 5s": 48, "F 2p": 46, "Te 5p": 1, "the rest": 6}, "shares_of_the_highest_filled_state_percent": {"F 2p": 100}, "shares_of_the_lowest_empty_state_percent": {"Te 5s": 48, "F 2p": 45, "the rest": 7}}, "structure": {"cell": {"a": 9.297, "b": 8.451, "c": 4.897}, "sites": [["Te", "4c", 0.1268, 0.25, 0.0902], ["F", "4c", 0.0084, 0.25, 0.7902], ["F", "4c", 0.2445, 0.25, 0.3916], ["F", "8d", 0.0152, 0.0964, 0.2495], ["F", "8d", 0.2391, 0.0967, 0.9324]], "relaxed_in": "r²SCAN+rVV10", "starting_structure": "a calculated one from the Materials Project"}, "ground_state": {"method": "r²SCAN+rVV10", "program": "our DFT code", "energy_above_hull_meV_per_atom": 0, "magnetic_order": "none"}, "run_times": {"this_property": ["Our DFT code, r²SCAN+rVV10 single point with density of states (28 atoms, 45 k-points, 504-point k-mesh for the density of states): 87 s on 16 vCPUs (Intel Xeon)."]}}